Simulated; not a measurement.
{"formula": "Ca6PdBi2", "space_group": "P-62m", "property": "Bader charges", "method": {"name": "r²SCAN+rVV10, with Bader's analysis of the density", "program": "our DFT code", "known_error": "In our tests on over 100 crystals, our DFT code's and VASP's mean charges of an element differed by 0.01 e in the median, and by about 0.3 e at most, in perchlorates, where our DFT code's match a calculation with all the electrons."}, "notes": ["Sites are numbered by element in the order of the structure's list, and are given only where an element's atoms differ by 0.05 e or more.", "A Bader charge is not an oxidation state: in a salt it's usually smaller, and in an alloy it also counts how the atoms share the space.", "Our own script averages the atoms' charges, and gives any maximum of the density on a bond between two like atoms of a non-metal or metalloid to those atoms.", "Electrons between the atoms, as in an electride, count as an atom's unless the density has a maximum there.", "The values leave out spin–orbit coupling."], "caution": "The crystal's structure or ground state is in some doubt; see the notes after the results.", "structure": {"cell": {"a": 8.398, "c": 4.525}, "sites": [["Ca", "3f", 0.4061, 0, 0], ["Ca", "3g", 0.757, 0, 0.5], ["Pd", "1a", 0, 0, 0], ["Bi", "2d", "1/3", "2/3", 0.5]], "relaxed_in": "r²SCAN+rVV10", "starting_structure": "a calculated one from the Alexandria database"}, "values": {"mean_charges_e": {"Ca": 1.28, "Pd": -3.23, "Bi": -2.23}, "charges_of_unlike_sites_e": {"Ca1": 1.33, "Ca2": 1.24}, "mean_basin_volumes_Å3": {"Ca": 17.2, "Pd": 59.1, "Bi": 57.1}}, "ground_state": {"method": "r²SCAN+rVV10", "program": "our DFT code", "energy_above_hull_meV_per_atom": 52, "magnetic_order": "ferromagnetic", "kind_of_order_is_decided_in_this_method": false}, "notes_on_the_results": {"notes": ["The remaining notes are on the crystal's structure and ground state.", "The magnetic order is undecided, since a rougher run with opposed spins, which are slight within the atomic spheres, ended near or below parallel spins and wasn't followed up. DFT often gives a metal weak moments that the real one lacks, so this one's may not be real."]}, "run_times": {"this_property": ["Our DFT code, r²SCAN+rVV10 single point with Bader charges (9 atoms, 396 k-points, spin-polarised): 54 s on 16 vCPUs (AMD EPYC)."]}}